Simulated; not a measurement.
{"material": "amorphous Ga₂₁Se₇₉", "nominal_atomic_percent": {"Ga": 21.0, "Se": 79.0}, "how_its_cells_were_made": "A learned potential (a NEP) cooled 6 melts of about 100 atoms (starting temperature 1200 K) at 0.7 K/ps, under 0.3 GPa, and another, PET-MAD, annealed them. VASP, in r²SCAN+rVV10 without spin, then relaxed each glass's atoms and volume at 0 K. The melts were cooled under a load, which was chosen to bring six trial glasses near their measured densities. So fast a quench leaves more disorder than a real glass has, and the composition may really crystallise or unmix.", "cell": "Number 2 of 6. One cell's values scatter about the glass's.", "atoms_in_the_cell": {"Ga": 20, "Se": 77}, "structure": {"method": "A learned potential's quench, last relaxed in r²SCAN+rVV10 by our DFT code.", "cubic_cell_side_angstrom": 14.124, "positions_angstrom": {"Ga": [[3.58, 10.8, 3.09], [9.63, 8.86, 3.6], [7.78, 9.08, 6.87], [5.82, 8.81, 3.78], [12.24, 8.86, 1.94], [5.47, 10.88, 9.88], [2.12, 5.13, 6.52], [6.58, 13.84, 11.85], [4.82, 7.45, 11.66], [5.11, 11.56, 6.39], [4.56, 0.34, 8.98], [3.18, 12.62, 12.28], [3.57, 4.57, 12.75], [5.7, 10.31, 13.46], [4.47, 4.46, 9.26], [5.13, 13.22, 1.15], [10.76, 12.23, 2.54], [1.47, 6.69, 10.22], [7.3, 6.1, 4.71], [5.65, 3.25, 6.02]], "Se": [[13.64, 4.83, 2.7], [14.06, 4.89, 9.96], [1.84, 10.61, 4.95], [0.95, 9.04, 9.73], [5.76, 11.26, 4.14], [3.09, 6.28, 8.41], [13.62, 12.56, 7.21], [12.48, 11.65, 4.16], [2.65, 3.78, 2.05], [1.44, 7.89, 4.27], [10.13, 10.1, 1.51], [0.52, 6.24, 1.12], [9.51, 5.56, 5.54], [2.2, 2.74, 11.99], [8.64, 2.45, 12.41], [3.11, 2.86, 6.43], [11.63, 13.7, 0.85], [1.59, 1.72, 1.25], [6.25, 4.74, 7.76], [11.9, 12.17, 13.22], [2.99, 10.6, 6.99], [11.44, 6.75, 11.0], [11.5, 7.4, 3.64], [7.98, 8.18, 10.34], [13.85, 10.6, 2.58], [0.96, 13.51, 12.59], [10.49, 3.29, 2.5], [11.56, 9.84, 8.82], [6.93, 11.2, 7.89], [5.92, 4.34, 3.95], [6.38, 8.03, 13.33], [14.08, 13.02, 9.48], [13.05, 7.62, 0.05], [4.67, 14.02, 6.55], [12.61, 3.04, 1.56], [9.24, 3.47, 6.56], [12.99, 0.95, 9.67], [6.57, 1.04, 9.89], [5.83, 0.8, 2.71], [8.7, 3.87, 8.81], [0.24, 7.76, 6.36], [8.91, 13.21, 3.81], [0.12, 3.87, 12.07], [10.76, 4.49, 11.7], [6.7, 1.09, 6.25], [4.56, 4.04, 0.72], [9.91, 11.01, 9.97], [4.6, 0.25, 13.15], [11.0, 3.58, 9.6], [1.96, 13.68, 4.41], [6.97, 11.45, 11.6], [10.9, 0.39, 10.65], [6.81, 11.57, 1.0], [3.97, 8.64, 2.25], [7.72, 3.63, 0.12], [3.01, 2.47, 8.85], [9.35, 10.23, 5.52], [4.72, 8.67, 9.61], [3.05, 6.18, 4.54], [3.36, 10.41, 13.07], [5.93, 7.78, 5.99], [5.53, 5.0, 11.33], [3.52, 12.44, 9.82], [9.45, 4.86, 1.1], [14.12, 11.49, 13.33], [2.54, 6.78, 12.43], [9.7, 7.83, 12.03], [2.89, 12.63, 1.8], [13.0, 9.38, 10.7], [7.67, 7.62, 2.78], [0.94, 0.2, 6.49], [9.01, 7.53, 8.38], [0.46, 0.93, 3.1], [9.8, 13.21, 9.1], [13.87, 5.48, 6.49], [8.11, 0.76, 2.35], [8.54, 0.21, 13.14]]}}, "density": {"method": "The volume that VASP's r²SCAN+rVV10 gave after the learned potential's quench.", "known_error": "It was about 4% under the measured density in 32 chalcogenide glasses and films.", "g_per_cm3": 4.41}, "thermal_conductivity": {"method": "Calculated by the harmonic theory of Allen and Feldman, in r²SCAN+rVV10 without spin, by our plane-wave PAW DFT code. That relaxed the cell's atoms again at its volume, to 0.003 eV/Å, and found its force constants by perturbation theory, at 420 eV and Γ. They were interpolated to 4×4×4 wavevectors. The long-ranged forces of the Born charges are left out in this cell, where the filled and empty levels at that k-point, which may be a defect's, lie within 0.5 eV, and the levels there are smeared by 0.05 eV. A mode's diffusivity sums its couplings to the others by the heat flux, and we gave that sum's delta function a Gaussian's standard deviation of 0.39 meV, which is four spacings of the lower half of the modes. The modes have Bose–Einstein statistics, and the structure is frozen at every temperature. Anharmonicity, the long free paths of sound waves, any electrons' heat and a film's interfaces are left out.", "known_error": "It usually reads low, and it failed its check on changes. For about 35 chalcogenide glasses and films at room temperature, it gave a median of about 0.75 of the measured value, and 0.6 to 1.15 for eight in ten. Most bulk selenides read about 0.7, as did Ge₂Sb₂Te₅, the best-measured film, while one laboratory's films and two Te-rich glasses mostly read high. It followed the changes among bulk Ge–Ga–Se glasses, but among like tellurides it did worse than assuming none. Other temperatures are unchecked, and many such glasses soften or crystallise below 600 K.", "at_300_k_w_per_m_k": 0.157, "along_x_y_and_z_at_300_k_w_per_m_k": [0.158, 0.162, 0.149], "by_temperature_w_per_m_k": {"100 K": 0.141, "150 K": 0.15, "200 K": 0.154, "250 K": 0.155, "300 K": 0.157, "400 K": 0.158, "500 K": 0.158, "600 K": 0.158}}, "run_times": ["r²SCAN+rVV10 relaxation, perturbation theory and Allen–Feldman sums in our DFT code (97 atoms): 3,092 s on 16 vCPUs (AMD EPYC)."]}